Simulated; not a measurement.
{"formula": "AsS2", "space_group": "P-1", "property": "Bader charges", "method": {"name": "r²SCAN+rVV10, with Bader's analysis of the density", "program": "our DFT code", "known_error": "In our tests on over 100 crystals, our DFT code's and VASP's mean charges of an element differed by 0.01 e in the median, and by about 0.3 e at most, in perchlorates, where our DFT code's match a calculation with all the electrons."}, "notes": ["Sites are numbered by element in the order of the structure's list, and are given only where an element's atoms differ by 0.05 e or more.", "A Bader charge is not an oxidation state: in a salt it's usually smaller, and in an alloy it also counts how the atoms share the space.", "Our own script averages the atoms' charges, and gives any maximum of the density on a bond between two like atoms of a non-metal or metalloid to those atoms.", "The remaining notes are on the crystal's structure and ground state.", "The gap in r²SCAN+rVV10 is typically 20 to 30% too narrow, by our tests."], "caution": "The crystal's structure or ground state is in some doubt; see the notes after the results.", "structure": {"cell": {"a": 3.878, "b": 5.65, "c": 7.351, "alpha": 68.69, "beta": 75.16, "gamma": 83.05}, "sites": [["As", "2i", 0.2328, 0.427, 0.2235], ["S", "2i", 0.2674, 0.7641, 0.9393], ["S", "2i", 0.4727, 0.3548, 0.6394]], "relaxed_in": "r²SCAN+rVV10", "starting_structure": "a calculated one from the Alexandria database"}, "values": {"mean_charges_e": {"As": 0.91, "S": -0.46}, "charges_of_unlike_sites_e": {"S1": -0.58, "S2": -0.33}, "mean_basin_volumes_Å3": {"As": 20.0, "S": 26.0}}, "ground_state": {"method": "r²SCAN+rVV10", "program": "our DFT code", "energy_above_hull_meV_per_atom": 78, "magnetic_order": "none"}, "notes_on_the_results": {"notes": ["The remaining notes are on the crystal's structure and ground state.", "Another structure of this formula, one from OQMD in space group C2, whose strongest bonds, judged by their lengths, form layers, lies 62 meV per atom below the crystal.", "Another structure of this formula, one from the Materials Project in space group P2_1, lies 59 meV per atom below the crystal."]}, "run_times": {"this_property": ["Our DFT code, r²SCAN+rVV10 single point with Bader charges (6 atoms, 300 k-points): 9 s on 16 vCPUs (AMD EPYC)."]}}